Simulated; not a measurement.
{"formula": "BaPt6B3", "space_group": "P1", "property": "electric field gradients and quadrupole couplings", "method": {"name": "r²SCAN", "program": "dft", "known_error": "These runs use's own PAW data, which differ from the ground state's."}, "notes": ["The gradients are for atoms at rest. Vzz is the tensor's principal value of largest size. A coupling is the size of eQVzz/h, for the isotope's tabulated quadrupole moment Q (Stone, IAEA, INDC(NDS)-0833, 2021). A site's number counts its element's sites in the structure's order.", "Spin–orbit coupling is left out, which can move the gradients at and beside Pt. In our tests it moved some heavy elements' by next to nothing, and Bi's in Bi₂Se₃ by over half."], "caution": "Some of these results are doubtful; see the notes after them.", "values": {"sites": {"Ba": {"Vzz_1e21_V_per_m2": 5.26, "asymmetry": 0.53, "isotope": "137Ba", "quadrupole_coupling_size_MHz": 30.0, "highest_NQR_line_MHz": 15.7}, "Pt1": {"Vzz_1e21_V_per_m2": 39.2, "asymmetry": 0.33, "Vzz_axis": "at 65° to its shortest bond (to B)"}, "Pt2": {"Vzz_1e21_V_per_m2": 23.2, "asymmetry": 0.45, "Vzz_axis": "at 46° to its shortest bond (to B)"}, "Pt3": {"Vzz_1e21_V_per_m2": 14.8, "asymmetry": 0.67, "Vzz_axis": "at 69° to its shortest bond (to B)"}, "Pt4": {"Vzz_1e21_V_per_m2": 19.9, "asymmetry": 0.31, "Vzz_axis": "at 54° to its shortest bond (to B)"}, "Pt5": {"Vzz_1e21_V_per_m2": 16.9, "asymmetry": 0.49, "Vzz_axis": "at 54° to its shortest bond (to B)"}, "Pt6": {"Vzz_1e21_V_per_m2": 21.0, "asymmetry": 0.48, "Vzz_axis": "at 59° to its shortest bond (to B)"}, "B1": {"Vzz_1e21_V_per_m2": 0.39, "asymmetry": 0.55, "isotope": "11B", "quadrupole_coupling_size_MHz": 0.387, "highest_NQR_line_MHz": 0.203}, "B2": {"Vzz_1e21_V_per_m2": -0.63, "asymmetry": 0.6, "isotope": "11B", "quadrupole_coupling_size_MHz": 0.622, "highest_NQR_line_MHz": 0.329}, "B3": {"Vzz_1e21_V_per_m2": -0.77, "asymmetry": 0.39, "isotope": "11B", "quadrupole_coupling_size_MHz": 0.757, "highest_NQR_line_MHz": 0.388}}}, "structure": {"cell": {"a": 5.451, "b": 5.71, "c": 6.174, "alpha": 73.64, "beta": 63.64, "gamma": 77.05}, "sites": [["Ba", "1a", 0, 0, 0], ["Pt", "1a", 0.2008, 0.4881, 0.8848], ["Pt", "1a", 0.332, 0.9809, 0.4255], ["Pt", "1a", 0.4515, 0.4922, 0.3879], ["Pt", "1a", 0.6843, 0.5137, 0.885], ["Pt", "1a", 0.7259, 0.9819, 0.574], ["Pt", "1a", 0.9486, 0.4929, 0.3926], ["B", "1a", 0.055, 0.6956, 0.5818], ["B", "1a", 0.3392, 0.3198, 0.1881], ["B", "1a", 0.606, 0.3204, 0.6684]], "relaxed_in": "r²SCAN", "starting_structure": "a calculated one from the Alexandria database"}, "ground_state": {"method": "r²SCAN", "program": "dft", "energy_above_hull_meV_per_atom": 71, "magnetic_order": "none"}, "notes_on_the_results": {"notes": ["By Löwdin's projections in the DFT code, Pt1's d orbitals hold 8.88 electrons, and dxy + dx²−y² − (dxz + dyz)/2 − dz² is −0.27, with z along the axis of Vzz; Pt2's d orbitals hold 8.93 electrons, and dxy + dx²−y² − (dxz + dyz)/2 − dz² is −0.02, with z along the axis of Vzz; Pt6's d orbitals hold 8.80 electrons, and dxy + dx²−y² − (dxz + dyz)/2 − dz² is −0.21, with z along the axis of Vzz. These counts move charge from anions to cations, so they compare only between sites with like neighbours, and to about 0.03 electron. A positive imbalance makes Vzz more positive, but uneven p orbitals, which aren't counted, often outweigh it.", "The gradient at Pt1, Pt2, Pt3, Pt4, Pt5 and Pt6 is what is left of large parts that cancel.", "At Ba, B1, B2 and B3, a coarser mesh of k-points may change the gradient by up to a quarter, or by 0.04 × 10²¹ V/m² where it is small.", "We haven't compared a gradient at Pt1, Pt2, Pt3, Pt4, Pt5 and Pt6 with measurement, so the known error doesn't cover it."]}, "run_times": {"this_property": ["r²SCAN single point with electric field gradients (10 atoms, 2,730 k-points): 6.0 min on 16 vCPUs (Intel Xeon).", "r²SCAN single point with electric field gradients on a coarser k-mesh as a check (10 atoms, 1,260 k-points): 54 s on 16 vCPUs (Intel Xeon).", "r²SCAN single point (10 atoms, 576 k-points): 36 s on 16 vCPUs (AMD EPYC).", "Together these used 2.0 vCPU-hours."]}}